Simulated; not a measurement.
{"step": "Hf(CH3O)(MeCp)* → Hf(MeCp)* + CH3O*", "abbreviations": {"MeCp": "methylcyclopentadienyl, C6H7"}, "face": "HfN(100)", "about": "Part of a network of reactions for the thermal atomic layer deposition of HfN on itself. The slab was cut from the crystal at rev-vdW-DF2's lattice (a = 4.529 Å), and is 6.9 Å thick, with its lowest 50% of atoms held and Hf and N outermost. In rev-vdW-DF2 it had the lowest surface energy of 6 endings with the film's own formula, of 6 low-index faces that aren't polar, each in its smallest cell. In rev-vdW-DF2's tests of this slab with Cl, CO and an adatom, a finer k-mesh than the energies' moved an energy of adsorption by up to 0.02 eV (1.1%), a wider cell (where the site was the same) by 0.01 eV (0.6%), and more held layers by 0.07 eV (3.0%), where the percentages are of those energies' mean size. Its low work function can bring the program's warning of density in the vacuum, but 7.5 Å more vacuum moved the energies of NH₃, NH₂ and Br by at most 0.001 eV (0.1% of their binding). Vibrations are taken on a rigid slab, so by the reduced mass the stretch of a bond to one of its N, other than H's, can be a quarter or more too low.", "method": "Plane-wave PAW DFT in our DFT code. rev-vdW-DF2 made the structures and vibrations, from starts that learned potentials proposed, and r²SCAN+rVV10, optB88-vdW and RPBE are single points on those structures. optB88-vdW is close kin to rev-vdW-DF2, so their agreement shows little, and RPBE has no dispersion, so it binds large fragments too weakly. A star marks what is adsorbed. Each fragment is alone in its cell on a clean face, where a film that grows is crowded and rough. Energies are electronic, with no zero-point energy unless they say so. The slab is Hf40N40, with its lowest 40 atoms held, in a cell of 1.03 nm² by 27.5 Å, with a dipole correction. Its k-mesh is 2×2 shifted for structures and 3×3 for energies, which are extrapolated from a Gaussian smearing of 0.2 eV. Each energy had a search for lower electronic states. rev-vdW-DF2's also tested for a magnet, and the other methods have spin only where it found one. Wavenumbers are with the slab held still, so by the reduced mass the stretch of a bond to one of its atoms is too low, by up to about half where that atom is much the lighter. Reactants and products are each at their lowest found, and apart, from runs that aren't among those timed here. Atoms count as bonded within 1.22 times the sum of their covalent radii plus 0.1 Å, and hollows of different stacking aren't told apart.", "search": "The learned potential PET-MAD began 18 scans and 40 guesses with the bonds half made, and refined the lowest, which it also tried at 24 other places. Another learned potential climbed from 32 copies of the lowest tops. DFT tried 2 of the lowest paths, and a lower one may exist. Moves between sites and conformers are taken to be faster than the step. One calculator jumped between all these structures, which is the likely cause of any warning on its trajectory's energy.", "known_errors": ["Against 15 barriers of small molecules on Ru, Rh, Ir and NiAl, derived from measurements (three are those of functionals that match molecular beams, one of them RPBE), the mean absolute error was 0.41 eV (46% of the mean size) in rev-vdW-DF2, 0.50 (55%) in r²SCAN+rVV10, 0.35 (39%) in optB88-vdW and 0.16 (18%) in RPBE. On average rev-vdW-DF2 put the 7 from the gas 0.56 eV (77%) too low, the 5 splittings on the surface 0.29 eV (31%) too low and the 3 recombinations 0.28 eV (22%) too high. In rev-vdW-DF2, 29 differences between them of over 0.2 eV (0.87 on average) were 58% off, and 86% had the right sign. So rev-vdW-DF2 missed our pass mark (0.2 eV and 25%, with differences under 50% off and 85% right in sign). RPBE met it. Trends between faces are barely tested. No measured case had a halogen, a precursor or a large ligand, or was on Mo or a silicide.", "In all 26 whole reactions that were checked against tabulated enthalpies (of metal halides, carbonyls and RuO₄), all four methods put the way from the gaseous precursor to the film too far uphill, by a mean 1.6 to 1.9 eV a molecule (47% to 57% of the mean size). Their spread doesn't show this error, and how it's shared among the steps is unknown.", "A random 162 steps were searched again on PET-MAD alone, about three times as hard and from another seed. In rev-vdW-DF2 its top was over 0.1 eV lower (about 14% of a typical barrier) in 24, and that much higher in 11. Only 10 of the lower ones were converged saddles that lead to the products, and those were at most 0.5 eV lower.", "As a test of the program alone, VASP made r²SCAN+rVV10 single points on the same structures for 1099 steps of smaller fragments without spin. Its barriers differed from our DFT code's by a mean 0.004 eV (0.6% of their mean size), and by at most 0.03."], "outcome": "The top is a saddle that was converged on DFT's forces, with a negative curvature along its mode. DFT relaxations from its two sides gave the structures before and after it. Those could stop at 0.05 eV/Å, so either may be a shelf and no true minimum.", "top_above_the_reactants_eV": {"rev-vdW-DF2": 1.7, "r²SCAN+rVV10": 1.66, "optB88-vdW": 1.65, "RPBE": 1.34, "range": "0.36 eV, 23% of their mean size (0.05 eV without RPBE)"}, "reaction_energy_eV": {"rev-vdW-DF2": 1.1, "r²SCAN+rVV10": 0.97, "optB88-vdW": 1.05, "RPBE": 0.42, "range": "0.68 eV, 77% of their mean size (0.13 eV without RPBE)", "signs": "agree"}, "rates": {"about": "By transition-state theory, at kT/h over the highest in free energy of the top and the two sides, with no tunnelling, diffusion or count of equivalent paths. Where two fragments meet, a constant is per site, and is to be multiplied by both coverages. The adsorbate's atoms vibrate harmonically on a rigid slab, with imaginary modes and those under 50 cm⁻¹ raised to that, which understates the entropy of what is loosely bound.", "°C": [200, 300, 400], "forward": {"rev-vdW-DF2_zero_point_change_to_the_top_eV": -0.01, "rev-vdW-DF2_prefactor_over_the_top_at_300_°C_per_s": "4.5e+12", "log10_rate_constant_per_s": {"rev-vdW-DF2": [-5.4, -2.3, 0.0], "r²SCAN+rVV10": [-4.9, -1.9, 0.3], "optB88-vdW": [-4.8, -1.7, 0.4], "RPBE": [-1.6, 0.9, 2.7], "range": [3.8, 3.2, 2.7], "range_without_RPBE": [0.6, 0.6, 0.4]}}, "backward": {"rev-vdW-DF2_zero_point_change_to_the_top_eV": 0.0, "rev-vdW-DF2_prefactor_over_the_top_at_300_°C_per_s": "1.9e+11", "log10_rate_constant_per_s": {"rev-vdW-DF2": [4.9, 6.0, 6.8], "r²SCAN+rVV10": [3.9, 5.2, 6.1], "optB88-vdW": [5.0, 6.1, 6.8], "RPBE": [1.5, 3.2, 4.4], "range": [3.5, 2.9, 2.4], "range_without_RPBE": [1.1, 0.9, 0.7]}}}, "in_rev-vdW-DF2": {"apart": {"Hf(CH3O)(MeCp)*": "Hf to 4 Hf and 1 N; O to 1 Hf", "Hf(MeCp)*": "Hf to 4 Hf and 1 N", "CH3O*": "O to 1 Hf"}, "along_the_path": {"before": {"eV_against_the_top_on_the_structures_mesh": -1.64, "parting_Hf1–O19_Å": 2.07, "bonded": "Hf to 4 Hf and 1 N; O to 1 Hf"}, "top": {"eV_against_the_top_on_the_structures_mesh": 0.0, "parting_Hf1–O19_Å": 3.46, "bonded": "Hf to 4 Hf and 1 N; O to 1 Hf"}, "after": {"eV_against_the_top_on_the_structures_mesh": -0.59, "parting_Hf1–O19_Å": 5.06, "bonded": "Hf to 4 Hf and 1 N; O to 1 Hf"}}, "at_the_top": {"bonds_to_the_slab_Å": {"Hf1–N(s)": [2.13], "Hf1–Hf(s)": [3.03, 3.14, 3.18, 3.24], "O19–Hf(s)": [2.14]}, "own_bonds_Å": {"Hf1–C6": 2.55, "C2–C6": 1.5, "Hf1–C7": 2.52, "C6–C7": 1.42, "Hf1–C9": 2.49, "C7–C9": 1.43, "Hf1–C11": 2.49, "C9–C11": 1.42, "Hf1–C13": 2.51, "C6–C13": 1.42, "C11–C13": 1.42, "C15–O19": 1.41}, "bader_charge_e": -0.42, "bader_charges_e": {"Hf1": 0.96, "C2": 0.04, "C6": -0.12, "C7": -0.17, "C9": -0.17, "C11": -0.17, "C13": -0.17, "C15": 0.52, "O19": -1.18}, "work_function_eV": {"clean": 2.87, "with_it": 3.38}, "d_band_centre_of_the_bonded_atoms_when_clean_eV": 1.45, "moment_of_the_cell_μB": 0.9, "largest_move_of_a_slab_atom_Å": 0.24, "wavenumbers_cm-1": "111i 40 48 56 84 87 112 120 124 140 160 166 264 270 277 326 343 365 590 595 628 745 750 804 826 844 924 965 1007 1018 1030 1032 1053 1117 1140 1220 1228 1349 1352 1369 1388 1396 1422 1427 1436 1438 1480 2796 2873 2916 2919 2966 2983 3122 3125 3138 3151", "structure_Å": "Hf1 0.00 0.00 2.09; C2 1.13 -2.93 3.80; H3 1.20 -3.49 4.74; H4 2.15 -2.83 3.39; H5 0.54 -3.53 3.09; C6 0.50 -1.59 4.02; C7 -0.90 -1.32 4.04; H8 -1.68 -2.06 3.89; C9 -1.09 0.06 4.34; H10 -2.04 0.57 4.45; C11 0.20 0.65 4.48; H12 0.40 1.69 4.73; C13 1.17 -0.37 4.28; H14 2.25 -0.24 4.33; C15 1.86 3.60 2.84; H16 0.83 3.45 3.21; H17 1.91 4.63 2.42; H18 2.55 3.56 3.70; O19 2.22 2.64 1.87; Hf(s) 1.11 2.28 0.08; Hf(s) 2.12 -0.84 -0.07; Hf(s) -2.01 1.25 -0.03; Hf(s) -1.02 -1.87 -0.06; N(s) 0.06 0.22 -0.02"}}, "run_times": ["a search for a fragment's poses with the learned potential PET-MAD (99 atoms): 837 s on 16 vCPUs (AMD EPYC).", "a search for a step's saddles with the learned potential PET-MAD (99 atoms): 1,385 s on 16 vCPUs (AMD EPYC).", "rev-vdW-DF2 search for a saddle and its ends in our DFT code, with the learned potential PET-MAD choosing the steps (99 atoms): 2,356 s on 16 vCPUs (AMD EPYC).", "rev-vdW-DF2 relaxation of a slab in our DFT code (80 atoms): 41 s on 16 vCPUs (AMD EPYC).", "rev-vdW-DF2 single point on a slab in our DFT code, with a search for lower electronic states, 3 runs (80 to 99 atoms): 36 to 1,333 s each on 16 vCPUs (AMD EPYC, Intel Xeon).", "r²SCAN+rVV10 single point on a slab in our DFT code, with a search for lower electronic states, 2 runs (80 to 99 atoms): 328 to 1,125 s each on 16 vCPUs (AMD EPYC, Intel Xeon).", "optB88-vdW single point on a slab in our DFT code, with a search for lower electronic states, 2 runs (80 to 99 atoms): 99 to 728 s each on 16 vCPUs (Intel Xeon).", "RPBE single point on a slab in our DFT code, with a search for lower electronic states, 2 runs (80 to 99 atoms): 116 to 476 s each on 16 vCPUs (Intel Xeon).", "searches for saddles and their ends with a learned potential, and not DFT (99 atoms): 36 s on one shared H100.", "rev-vdW-DF2 force constants of an adsorbate by finite differences in our DFT code, 4 runs (99 atoms): 1,229 to 2,429 s each on 16 vCPUs (AMD EPYC, Intel Xeon)."]}